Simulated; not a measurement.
{"conductor": "W (bcc)", "boundary": "Σ17 (530)[001] symmetric tilt boundary", "disorientation_deg": 28.1, "guest": "C", "series": ["The resistance that guests add to the Σ17 (530)[001] symmetric tilt boundary of W (bcc)", "The resistance that C adds to conductors' grain boundaries"], "method": "Landauer transmission at zero bias between two semi-infinite perfect crystals, from plane-wave PAW DFT in our DFT code, in r²SCAN, PBEsol, LAK (the meta-GGA of Lebeda, Aschebrock and Kümmel) and PBEsol+SOC (with spin–orbit coupling), all on one structure. The junction's potential comes from a slab of 93 atoms, with about 15 Å or more of each crystal, k-points that span 38 Å or more, a Gaussian smearing of 0.1 eV and no search for lower electronic states. Each crystal's potential comes from a bulk run of its own. The plane waves fade out smoothly around 390 eV in r²SCAN, 390 eV in PBEsol, 570 eV in LAK and 390 eV in PBEsol+SOC. The conductance per area, G, is averaged over the electrons' energies at 300 K, with the atoms at rest, and is summed over 1,421 inequivalent k-points in r²SCAN, which the program refined. With G₁ and G₂ the perfect crystals' ballistic conductances, the specific resistance is 1/G − (1/G₁ + 1/G₂)/2, a formula that takes the arriving electrons' directions to be randomised. 1 fΩ m² is 10⁻¹⁵ Ω m². Those sizes and methods are of the cell with 3.42 guests per nm². The clean boundary has the same cutoffs, in its own repeat.", "structure_found_by": "The clean boundary is flat, ordered and at 0 K. 1,990 trials on interatomic potentials, ranked by the learned potential PET-MAD, proposed its forms. r²SCAN relaxed the best in a periodic bicrystal, whose boundaries are about 13 Å apart, and this is the lowest that ended soundly, or the simplest that ties with it. It was then set between two perfect crystals at r²SCAN's lattice, which were held at the offset of that bicrystal's grains, and r²SCAN relaxed the 20 Å between them again, in a slab with about 7 Å or more of each. At 1.14 guests per nm², a learned potential proposed the guest's sites, r²SCAN relaxed 7 of them, and the lowest sound one was taken. Each denser cell starts from that site in a smaller repeat, with no new search, so it needn't be the lowest form at its coverage, and whether it would form wasn't calculated. Every cell was relaxed as a bicrystal with guests at one of its two boundaries, whose grains could part and slide, and then between perfect crystals as the clean one was. The guests are an ordered array, and not a random one. The dilute guest had no moment over 0.1 μB, so no cell has spin.", "tests": "On 15 ordered grain boundaries in 11 conductors, 25 Å of each crystal in the slab changed the resistance by at most 0.5%. Relaxing a region about 10 Å thicker around each of those boundaries changed its resistance by at most 2%. As a second code, SIESTA with TBtrans repeated 200 of our smaller ordered boundaries in PBEsol, on the same structures and by the same formula. Of those, 95 had a guest, and 183 were drawn at random. It gave no result on 2 more. Our DFT code's whole resistance differed from SIESTA's by a median 1.3%, and by at most 20%. In seven null tests, in which the guest was the host's own atom in a shaken supercell, the resistance came within 1.5% of the clean boundary's, and our margin for a real change is twice that. Without the refined run, what the guests add in the main method moved by a median 0.2% of the clean boundary's resistance, and by at most 3%, in 51 cells of 19 cases. A null test at copper's coherent twin was then 3.6% off, so without that run the margin is 7% at a boundary that reflects under a tenth.", "lab_check": "We found no usable measurement of what a known amount of an impurity adds to a boundary's resistance. On elemental metals' clean boundaries this method missed its lab check, as in earlier studies, since real polycrystals resisted up to several times as much.", "the_dilute_site": {"about": "In r²SCAN, PBEsol and RPBE, on r²SCAN's structures, scaled to each method's lattice, at a fixed length and at 0 K. A negative energy favours the boundary over the guest's lowest site in the bulk. In 20 tests, twice the area moved such an energy by about 0.04 eV on average (3 to 6% of the mean size), and by 0.2 eV at most. The lab check above isn't of these energies.", "sort": "an added atom", "distance_from_the_boundary's_plane_A": 0.58, "segregation_energy_eV": {"r²SCAN": -2.83, "PBEsol": -2.73, "RPBE": -2.51}}, "by_coverage": [{"guests_per_nm2": 1.14, "guests'_spacing_along_their_rows_and_between_those_A": [9.5, 9.2], "doubts": ["Some of these results are doubtful; see the notes after them."], "results": {"r²SCAN": {"specific_resistance_fOhm_m2": 1.33, "conductance_per_fOhm_m2": 0.3958, "perfect_crystal's_ballistic_conductance_per_fOhm_m2": 0.839, "percent_of_channels_reflected": 52.8, "program's_estimate_of_the_k_sum's_error_in_the_conductance_percent": 0.8}, "PBEsol": {"specific_resistance_fOhm_m2": 1.22, "conductance_per_fOhm_m2": 0.4349, "perfect_crystal's_ballistic_conductance_per_fOhm_m2": 0.923, "percent_of_channels_reflected": 52.9, "program's_estimate_of_the_k_sum's_error_in_the_conductance_percent": 0.7}, "LAK": {"specific_resistance_fOhm_m2": 1.55, "conductance_per_fOhm_m2": 0.3439, "perfect_crystal's_ballistic_conductance_per_fOhm_m2": 0.735, "percent_of_channels_reflected": 53.2, "program's_estimate_of_the_k_sum's_error_in_the_conductance_percent": 0.6}, "PBEsol+SOC": {"specific_resistance_fOhm_m2": 1.47, "conductance_per_fOhm_m2": 0.3635, "perfect_crystal's_ballistic_conductance_per_fOhm_m2": 0.781, "percent_of_channels_reflected": 53.5, "program's_estimate_of_the_k_sum's_error_in_the_conductance_percent": 0.7}}, "clean_boundary's_specific_resistance_fOhm_m2": {"r²SCAN": 1.55, "PBEsol": 1.4, "LAK": 1.77, "PBEsol+SOC": 1.62}, "added_resistance_fOhm_m2": {"r²SCAN": -0.21, "PBEsol": -0.18, "LAK": -0.22, "PBEsol+SOC": -0.15}, "added_as_percent_of_the_clean": {"r²SCAN": -14, "PBEsol": -13, "LAK": -13, "PBEsol+SOC": -9}, "agreement": "All 4 methods with a value have it lower the resistance, by 9% to 14%.", "in_r²SCAN": {"guest's_neighbours_within_1.25_times_its_shortest_bonds_A": {"W": [2.16, 2.17, 2.17, 2.17, 2.39, 2.4, 2.7]}, "widening_over_the_clean_boundary_A": 0.01, "grains'_slide_from_the_start_A": 0.22, "largest_change_in_a_distance_under_3.5_A_from_the_start_A": 0.24, "guest's_Bader_charge_e": -1.55}, "notes_on_the_results": {"doubts": ["In r²SCAN and PBEsol and LAK and PBEsol+SOC this cell or the clean one lacks the second, refined self-consistent run, so their difference is less sure.", "In the transmission's longer slab r²SCAN leaves a force of 0.13 eV/Å on a relaxed atom."]}}, {"guests_per_nm2": 3.42, "guests'_spacing_along_their_rows_and_between_those_A": [3.2, 9.2], "doubts": ["Some of these results are doubtful; see the notes after them."], "results": {"r²SCAN": {"specific_resistance_fOhm_m2": 1.27, "conductance_per_fOhm_m2": 0.4059, "perfect_crystal's_ballistic_conductance_per_fOhm_m2": 0.84, "percent_of_channels_reflected": 51.7, "program's_estimate_of_the_k_sum's_error_in_the_conductance_percent": 0.7}, "PBEsol": {"specific_resistance_fOhm_m2": 1.2, "conductance_per_fOhm_m2": 0.4373, "perfect_crystal's_ballistic_conductance_per_fOhm_m2": 0.923, "percent_of_channels_reflected": 52.6, "program's_estimate_of_the_k_sum's_error_in_the_conductance_percent": 0.6}, "LAK": {"specific_resistance_fOhm_m2": 1.38, "conductance_per_fOhm_m2": 0.3649, "perfect_crystal's_ballistic_conductance_per_fOhm_m2": 0.733, "percent_of_channels_reflected": 50.2, "program's_estimate_of_the_k_sum's_error_in_the_conductance_percent": 0.7}, "PBEsol+SOC": {"specific_resistance_fOhm_m2": 1.42, "conductance_per_fOhm_m2": 0.3709, "perfect_crystal's_ballistic_conductance_per_fOhm_m2": 0.782, "percent_of_channels_reflected": 52.6, "program's_estimate_of_the_k_sum's_error_in_the_conductance_percent": 0.8}}, "clean_boundary's_specific_resistance_fOhm_m2": {"r²SCAN": 1.55, "PBEsol": 1.4, "LAK": 1.77, "PBEsol+SOC": 1.62}, "added_resistance_fOhm_m2": {"r²SCAN": -0.27, "PBEsol": -0.19, "LAK": -0.39, "PBEsol+SOC": -0.21}, "added_as_percent_of_the_clean": {"r²SCAN": -18, "PBEsol": -14, "LAK": -22, "PBEsol+SOC": -13}, "agreement": "All 4 methods with a value have it lower the resistance, by 13% to 22%.", "in_r²SCAN": {"guest's_neighbours_within_1.25_times_its_shortest_bonds_A": {"W": [2.19, 2.19, 2.2, 2.2, 2.4, 2.41, 2.66, 2.68]}, "widening_over_the_clean_boundary_A": 0.04, "grains'_slide_from_the_start_A": 0.36, "largest_change_in_a_distance_under_3.5_A_from_the_start_A": 0.36, "guest's_Bader_charge_e": -1.52}, "notes_on_the_results": {"doubts": ["From its start at the searched site the grains slid by 0.4 Å, and neighbours' distances changed by up to 0.4 Å. So the boundary has changed its form, and the added resistance includes that.", "In r²SCAN and PBEsol and LAK and PBEsol+SOC this cell or the clean one lacks the second, refined self-consistent run, so their difference is less sure.", "In the transmission's longer slab r²SCAN leaves a force of 0.13 eV/Å on a relaxed atom."]}}], "the_boundary": {"about": "In r²SCAN, for the clean boundary in the periodic bicrystal. A bond joins atoms within 3.83 Å. An atom is disturbed if its neighbours lie, as a root mean square, over a tenth of the shortest bond from their places in either grain.", "lattice_constants_A": [3.169, 3.169, 3.169], "energy_J_m2": 2.791, "excess_volume_A3_per_A2": 0.29, "repeat's_area_A2": 29.3, "the_boundary's_plane_is": "a glide plane", "disturbed_atoms_per_nm2": 34.2, "net_bonds_missing_per_nm2": 6.8, "shortest_distances_A": {"bicrystal": {"W–W": 2.49}, "bulk": {"W–W": 2.74}}}, "structure_at_3.42_guests_per_nm2": {"guest's_place_among_the_atoms_between_counted_from_0": 18, "repeat_in_the_plane_A": [[3.169, 0.0, 0.0], [-1.5845, 9.2391, 0.0]], "lower_crystal": {"fills_the_heights_below_A": 3.408, "vectors_A": [[3.169, 0.0, 0.0], [1.5845, 9.2391, 0.0], [1.5845, 2.1739, 0.5435]], "atoms_A": [["W", 0.396, 5.828, 6.398]]}, "atoms_between_A": [["W", 0.395, 4.197, 3.673], ["W", 1.982, 6.37, 4.226], ["W", 0.398, 8.543, 4.767], ["W", 0.397, 1.476, 5.308], ["W", 1.98, 3.649, 5.856], ["W", 0.395, 5.827, 6.392], ["W", -1.186, 7.996, 6.954], ["W", 1.983, 0.929, 7.48], ["W", 0.392, 3.101, 8.025], ["W", 1.976, 5.279, 8.56], ["W", 0.406, 7.453, 9.127], ["W", 0.417, 0.39, 9.657], ["W", 1.968, 2.538, 10.198], ["W", 0.346, 4.761, 10.687], ["W", -1.154, 6.89, 11.356], ["W", 0.484, 9.062, 11.775], ["W", 0.305, 2.051, 12.452], ["W", 1.771, 4.259, 12.748], ["C", 2.252, 0.943, 13.89], ["W", -0.912, 8.661, 13.898], ["W", 0.72, 6.428, 14.029], ["W", -0.439, 4.234, 15.016], ["W", 1.036, 2.041, 15.353], ["W", 0.87, 9.08, 16.025], ["W", -0.675, 6.906, 16.457], ["W", 0.989, 4.769, 17.087], ["W", 2.541, 2.555, 17.596], ["W", 0.928, 0.402, 18.147], ["W", 0.94, 7.464, 18.671], ["W", -0.631, 5.293, 19.23], ["W", 0.951, 3.119, 19.768], ["W", 2.531, 0.945, 20.318], ["W", -0.64, 8.01, 20.848], ["W", 0.947, 5.842, 21.402], ["W", 2.533, 3.666, 21.942], ["W", 0.947, 1.493, 22.488], ["W", 0.946, 8.56, 23.034]], "upper_crystal": {"fills_the_heights_above_A": 23.302, "vectors_A": [[-3.169, 0.0, 0.0], [-1.5845, -9.2391, 0.0], [-1.5845, -2.1739, 0.5435]], "atoms_A": [["W", 0.949, 3.126, 19.769]]}}, "run_times": ["r²SCAN relaxation between two leads, in our DFT code (62 atoms): 14 s on one H200.", "r²SCAN relaxation of a bicrystal and its third vector, in our DFT code, 2 runs (144 to 145 atoms): 82 to 256 s each on 32 vCPUs (AMD EPYC).", "r²SCAN relaxation between two leads, in our DFT code, 2 runs (63 to 187 atoms): 136 to 498 s each on 32 vCPUs (AMD EPYC, AMD EPYC 9755).", "r²SCAN transmission in our DFT code, 3 runs (92 to 277 atoms): 1,651 to 9,037 s each on 32 vCPUs (AMD EPYC, AMD EPYC 9755).", "PBEsol transmission in our DFT code, 3 runs (92 to 277 atoms): 1,599 to 5,758 s each on 32 vCPUs (AMD EPYC, AMD EPYC 9755).", "LAK transmission in our DFT code, in which at least one calculation stopped for want of memory (277 atoms): 621 s on 32 vCPUs (AMD EPYC).", "LAK transmission in our DFT code, 2 runs (92 to 277 atoms): 182 to 571 s each on one H100.", "PBEsol+SOC transmission in our DFT code, 3 runs (92 to 277 atoms): 573 to 5,679 s each on one H100.", "r²SCAN relaxation of a bicrystal and its third vector, in our DFT code, 2 runs (48 to 49 atoms): 45 to 84 s each on 16 vCPUs (AMD EPYC, AMD EPYC 9755).", "LAK transmission in our DFT code (93 atoms): 1,919 s on 32 vCPUs (AMD EPYC)."]}